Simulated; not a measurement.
{"fragment": "cyclo[CCCH(O)CHCHCH]", "formula": "C6H4O", "face": "Mo(321)", "about": "Part of a network of reactions for the thermal atomic layer deposition of Mo on itself. The slab was cut from the crystal at rev-vdW-DF2's lattice (a = 3.149 Å), and is 8.2 Å thick, with its lowest 45% of atoms held. It has narrow (110) terraces, between close-packed steps. In rev-vdW-DF2's tests of this slab with Cl, CO and an adatom, a finer k-mesh than the energies' moved an energy of adsorption by up to 0.02 eV (0.9%), a wider cell (where the site was the same) by 0.010 eV (0.5%), and more held layers by 0.007 eV (0.4%), where the percentages are of those energies' mean size.", "method": "Plane-wave PAW DFT. rev-vdW-DF2 made the structures and vibrations, from starts that learned potentials proposed, and r²SCAN+rVV10, optB88-vdW and RPBE are single points on those structures. optB88-vdW is close kin to rev-vdW-DF2, so their agreement shows little, and RPBE has no dispersion, so it binds large fragments too weakly. A star marks what is adsorbed. Each fragment is alone in its cell on a clean face, where a film that grows is crowded and rough. Energies are electronic, with no zero-point energy unless they say so. The slab is Mo66, with its lowest 30 atoms held, in a cell of 1.11 nm² by 25 Å, with a dipole correction. Its k-mesh is 2×2 shifted for structures and 3×3 for energies, which are extrapolated from a Gaussian smearing of 0.2 eV. Each energy had a search for lower electronic states. rev-vdW-DF2's also tested for a magnet, and the other methods have spin only where it found one. Free molecules and solids were relaxed in rev-vdW-DF2 too, in cells and meshes of their own, and each method has one cutoff for them and the slab. Atoms count as bonded within 1.22 times the sum of their covalent radii plus 0.1 Å, and hollows of different stacking aren't told apart. Wavenumbers are with the slab held still, so by the reduced mass the stretch of a bond to one of its atoms is too low, by up to about half where that atom is much the lighter.", "search": "The learned potential PET-MAD relaxed 112 starts, which were made by docking it at random sites. It then tried 96 changes to the lowest. Another learned potential relaxed 144 more starts. DFT relaxed 3 of the proposed structures.", "known_errors": ["Against 9 binding energies of H, O and small molecules on Ru, Rh and Ir, derived from measurements, the mean absolute error was 0.33 eV (29% of the mean size) in rev-vdW-DF2, 0.49 (43%) in r²SCAN+rVV10, 0.33 (29%) in optB88-vdW and 0.29 (25%) in RPBE. In rev-vdW-DF2, all of them were too strong. RPBE's error is mostly that of NH₃ and two alkanes, which it binds too weakly or not at all. In rev-vdW-DF2, 7 differences between them of over 0.2 eV (0.61 on average) were 25% off, and 100% had the right sign. So rev-vdW-DF2 missed our pass mark (0.2 eV and 25%, with differences under 50% off and 85% right in sign). Trends between faces are barely tested. No measured case had a halogen, a precursor or a large ligand, or was on Mo or a compound.", "A random 75 early fragments were searched again, about three times as hard and from another seed. In rev-vdW-DF2 that found a state over 0.1 eV lower (3% of a mean formation energy) in 6 of them, by at most 0.8 eV. The larger ones among them had had about 50 to 65 starts on PET-MAD, where later ones have 112."], "first_starts_that_became_something_else_on_PET-MAD": {"cyclo[C(O)CCCHCHCH]* + H*": 17, "cyclo[CCCHCHCHCH]* + O*": 5, "CHCHCHCCCHO*": 4, "CCCHCHCHCHO*": 2, "others": 3}, "formation_energy_eV": {"reaction": "H2O(g) + 6 CH4(g) → cyclo[CCCH(O)CHCHCH]* + 11 H2(g)", "rev-vdW-DF2": 4.21, "r²SCAN+rVV10": 4.85, "optB88-vdW": 4.34, "RPBE": 6.79, "range": "2.58 eV, 51% of their mean size (0.64 eV without RPBE)", "signs": "agree"}, "in_rev-vdW-DF2": {"bonded": "O to 2 Mo; C to 1 Mo (×2); C to 4 Mo; C to 3 Mo; C to 2 Mo", "bonds_to_the_slab_Å": {"O1–Mo(s)": [2.07, 2.15], "C2–Mo(s)": [2.38], "C4–Mo(s)": [2.22, 2.28, 2.46, 2.54], "C5–Mo(s)": [2.24, 2.25, 2.26], "C8–Mo(s)": [2.31], "C10–Mo(s)": [2.3, 2.5]}, "own_bonds_Å": {"O1–C2": 1.45, "C2–C4": 1.55, "C4–C5": 1.47, "C5–C6": 1.44, "C6–C8": 1.41, "C2–C10": 1.56, "C8–C10": 1.47}, "bader_charge_e": -2.23, "bader_charges_e": {"O1": -1.07, "C2": 0.43, "C4": -0.59, "C5": -0.61, "C6": -0.07, "C8": -0.2, "C10": -0.3}, "work_function_eV": {"clean": 4.45, "with_it": 4.08}, "d_band_centre_of_the_bonded_atoms_when_clean_eV": -0.19, "largest_move_of_a_slab_atom_Å": 0.23, "wavenumbers_cm-1": "154 184 191 218 297 333 371 424 454 500 524 566 625 664 780 816 840 878 897 942 970 997 1084 1106 1194 1198 1252 1349 1388 2861 3019 3029 3053", "poses_and_their_eV_above_it_on_the_structures_mesh": [["O to 2 Mo; C to 1 Mo (×2); C to 4 Mo; C to 3 Mo; C to 2 Mo", 0.0], ["O to 3 Mo; C to 1 Mo (×3); C to 3 Mo; C to 4 Mo; C to 2 Mo", 0.13], ["O to 3 Mo; C to 1 Mo (×3); C to 3 Mo; C to 4 Mo; C to 2 Mo", 0.36]], "structure_Å": "O1 0.00 0.00 1.49; C2 -0.18 1.43 1.69; H3 0.47 1.75 2.53; C4 0.11 2.25 0.40; C5 -0.32 3.65 0.52; C6 -1.37 3.99 1.45; H7 -1.61 5.04 1.66; C8 -2.13 3.00 2.09; H9 -2.86 3.29 2.85; C10 -1.70 1.60 1.99; H11 -2.04 0.95 2.80; Mo(s) 0.68 -1.35 0.07; Mo(s) -1.55 0.37 0.05; Mo(s) 0.69 1.22 -1.48; Mo(s) -1.39 3.05 -1.37; Mo(s) 1.60 3.63 -0.64; Mo(s) -0.35 5.56 -0.70; Mo(s) -3.30 2.34 0.22"}, "run_times": ["a search for a fragment's poses with the learned potential PET-MAD (77 atoms): 1,163 s on 16 vCPUs (Intel Xeon).", "relaxations with a learned potential, and not DFT (77 atoms): 25 s on one shared H100.", "rev-vdW-DF2 relaxation of a slab, 4 runs (66 to 77 atoms): 29 to 247 s each on 16 vCPUs (AMD EPYC, Intel Xeon).", "rev-vdW-DF2 single point on a slab, with a search for lower electronic states, 3 runs (66 to 77 atoms): 16 to 1,059 s each on 16 vCPUs (AMD EPYC, Intel Xeon).", "r²SCAN+rVV10 single point on a slab, with a search for lower electronic states, 2 runs (66 to 77 atoms): 117 to 255 s each on 16 vCPUs (AMD EPYC, Intel Xeon).", "optB88-vdW single point on a slab, with a search for lower electronic states, 2 runs (66 to 77 atoms): 36 to 134 s each on 16 vCPUs (AMD EPYC, Intel Xeon).", "RPBE single point on a slab, with a search for lower electronic states, 2 runs (66 to 77 atoms): 34 to 87 s each on 16 vCPUs (AMD EPYC, Intel Xeon).", "rev-vdW-DF2 force constants of an adsorbate by finite differences in the DFT code, 2 runs (77 atoms): 967 to 1,375 s each on 16 vCPUs (Intel Xeon)."]}